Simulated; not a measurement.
{"formula": "PaBr2Cl", "space_group": "Imm2", "property": "effective masses", "method": {"name": "r²SCAN+rVV10 without spin–orbit coupling or phonons, as the bare bands' conductivity masses, averaged over each edge's carriers at 300 K", "program": "The DFT code and BoltzTraP2 26.3.1", "known_error": "We have no test on magnets or on bands as narrow as its holes', whose masses depend strongly on the functional, and whose real carriers often hop as small polarons."}, "notes": ["A carrier's mass is the harmonic mean over directions.", "The distance to the next band is the least at one k-point, among the states within 0.1 eV of the edge.", "The moments are held in their order, which a real crystal may have lost at 300 K. Another order, even of nearly the same energy, can halve or double a heavy mass.", "Values are capped at 50 mₑ. A heavier mass is only rough, and the interpolation's noise can make it far too light.", "In reality an actinide's 5f bands are much changed by spin–orbit coupling and by correlation, which are left out, so the figures for any edge that is made of them are only a rough guide.", "The remaining notes are on the crystal's structure and ground state.", "Few compounds of Pa have been made, so a missing competing phase is likelier than usual.", "A partly filled 5f shell has several states in r²SCAN, and a calculation can end in one that is up to 0.1 eV per atom above the lowest, with another gap and another ranking of the magnetic orders.", "r²SCAN puts the filled 5f levels of protactinium too high and the empty ones too low, so the real gap may be much wider than r²SCAN's, as it was by 1.5 to 2 eV in our tests of three dioxides.", "With spin–orbit coupling a gap in r²SCAN+rVV10 is usually too narrow, so it needn't be nearer the real one than the gap without.", "r²SCAN+rVV10 can choose the wrong magnetic order, or give one to a crystal that really has none."], "caution": "Some of these results are doubtful; see the notes after them.", "values": {"electron_mass_mₑ": 2.2, "electron_masses_by_direction_mₑ": {"along a": 0.8, "along c": 19, "along b": 20}, "electron_density_of_states_mass_mₑ": 6.7, "effective_density_of_conduction_states_at_300_K_per_cm3": 4.3e+20, "distance_to_the_next_conduction_band_of_its_spin_eV": 0.0, "hole_mass_mₑ": 29, "hole_masses_by_direction_mₑ": {"along b": 21, "along a": 22, "along c": "over 50"}, "hole_density_of_states_mass_mₑ": 19, "effective_density_of_valence_states_at_300_K_per_cm3": 2e+21, "distance_to_the_next_valence_band_of_its_spin_eV": 0.37}, "structure": {"cell": {"a": 3.728, "b": 10.028, "c": 6.434}, "sites": [["Pa", "2a", 0, 0, 0], ["Br", "4d", 0, 0.3122, 0.3076], ["Cl", "2b", 0, 0.5, 0.8147]], "relaxed_in": "r²SCAN+rVV10", "starting_structure": "a calculated one from the Alexandria database"}, "ground_state": {"method": "r²SCAN+rVV10", "program": "dft", "energy_above_hull_meV_per_atom": 47, "magnetic_order": "antiferromagnetic"}, "notes_on_the_results": {"notes": ["Holes: 20.6 mₑ along b, 22.3 along a and 120 along c, with a harmonic mean of 29.5. Their density-of-states mass, with all bands and valleys, is 18.7 mₑ. At the edge's own wavevector, the next band of its spin lies 0.40 eV lower. Among the states within 0.1 eV of the edge, that vertical distance falls to about 0.37 eV.", "HSE06 puts a band edge in another valley, so the masses may differ from these.", "The gap of these bands, 0.70 eV, is well under HSE06's, 1.23, so their edges may be other states than the real ones, or have other shapes.", "The magnetic cell is twice as large as the crystal's primitive cell. That folds the bands, so the next band can be the same one, brought from another wavevector.", "The remaining notes are on the crystal's structure and ground state.", "The crystal's strongest bonds, judged by their lengths, formed chains before its relaxation, and now form a three-dimensional network.", "The ground state's moments on protactinium are the spins alone, without the orbital moments that spin–orbit coupling brings. The real moments on protactinium, and their order, may be quite different, or they may vanish."]}, "run_times": {"this_property": ["r²SCAN+rVV10 single point with band energies, 6 runs (8 atoms, 864 k-points, spin-polarised): from 40 s (bands at 54 k-points) to 79 s (bands at 320 k-points) on 16 vCPUs (Intel Xeon), summing to 5.4 min.", "BoltzTraP2, band interpolation and Boltzmann transport (8 atoms, 14 bands, 487 irreducible k-points): 31 s on 4 vCPUs (AMD EPYC).", "Together these used 88 vCPU-minutes."]}}